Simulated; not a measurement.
{"formula": "Li(N2H4)2(BH4)", "space_group": "Pca2_1", "property": "relaxed structure and formation energy", "method": {"name": "r²SCAN+rVV10", "program": "dft", "known_error": "On molecular and organic crystals with hydrogen in our tests, none with a Hubbard U, it put 14 formation energies 0.1 eV per atom below their measured enthalpies, and made volumes 5% too small, on average. Its competing phases and elements may have used any of our builds. Put on one zero, their energies agreed within 0.13 meV per atom in nine of ten, but about one magnetic run in fifty ended in another state."}, "notes": ["The hull is built from a list of measured and predicted phases of these elements, in the same method. Most of those were relaxed by a learned potential and then loosely by DFT, which in a few left the potential's cell as it was.", "The formation energy leaves out zero-point energy, which matters with so much hydrogen, and in our tests those of compounds rich in N–H bonds lay 0.06 to 0.19 eV per atom below their measured enthalpies.", "A label such as N1 counts that element's sites, in the structure's order.", "The formation energy is relative to bcc Li, α-rhombohedral B, N₂ molecules and H₂ molecules.", "Our list of phases has no other structure of this formula, so none was compared.", "The gap in r²SCAN+rVV10 is typically 20 to 30% too narrow, by our tests."], "caution": "Some of these results are doubtful; see the notes after them.", "values": {"formation_energy_eV_per_atom": -0.233, "energy_above_hull_meV_per_atom": 223, "cohesive_energy_eV_per_atom": 3.3, "band_gap_eV": 6.0, "gap_is_direct": false, "least_direct_gap_eV": 6.06, "density_g_per_cm3": 1.03, "volume_Å3_per_atom": 7.67, "magnetic_order": "none", "dimensions_of_bonding": 1, "is_polar": true, "nearest_neighbours_Å": {"N–H": 1.02, "B–H": 1.22, "Li–N": 2.05}, "neighbours": {"Li": "4 N (2 at 2.05, 1 at 2.06 and 1 at 2.07 Å) [LiN₄, with angles of 99 to 138°]", "B": "4 H (1 at 1.22 and 3 at 1.23 Å)", "N1, N2, N3 and N4": "2 H at 1.02 Å (107 to 108° apart), 1 N at 1.44 Å and 1 Li at 2.05 to 2.07 Å", "H1, H2, H5 and H6": "1 B at 1.22 to 1.23 Å", "H3, H11 and H12": "1 N at 1.02 Å, facing 1 N at 3.01 to 3.06 Å (N–H···N 121 to 125°, beyond van der Waals contact)", "H4": "1 N at 1.02 Å, facing 1 N at 2.86 Å (N–H···N 113°, beyond van der Waals contact)", "H7, H8, H9 and H10": "1 N at 1.02 Å"}, "shortest_distances_of_other_pairs_Å": {"Li–Li": 3.76}, "lowest_mixture_of_other_formulas": [{"formula": "NH3", "space_group": "P2_13", "share_of_atoms": 0.667, "formation_energy_eV_per_atom": -0.365, "structure_is_from": "the Materials Project"}, {"formula": "Li(NH3)BH4", "space_group": "Pnma", "share_of_atoms": 0.185, "formation_energy_eV_per_atom": -0.394, "structure_is_from": "the Materials Project"}, {"formula": "BN", "space_group": "P6_3/mmc", "share_of_atoms": 0.074, "formation_energy_eV_per_atom": -1.409, "structure_is_from": "the Materials Project"}, {"formula": "LiH", "space_group": "Fm-3m", "share_of_atoms": 0.074, "formation_energy_eV_per_atom": -0.48, "structure_is_from": "the Materials Project"}], "energy_above_that_mixture_meV_per_atom": 223}, "measured": ["Measured at 298 K: a = 12.019 Å, b = 6.496 Å and c = 7.665 Å (He et al., Energy & Environmental Science, 2011; COD 1515284). The relaxed volume is 7.8% smaller. In the measured cell, the relaxed fractional coordinates put the farthest atom 0.69 Å from its measured place.", "Measured: volume 8.31 Å³/atom (298 K, diffraction)."], "structure": {"cell": {"a": 11.739, "b": 6.373, "c": 7.378}, "sites": [["Li", "4a", 0.2195, 0.0132, -0.0321], ["B", "4a", -0.0037, 0.3158, 0.2806], ["N", "4a", 0.1359, 0.1695, 0.7604], ["N", "4a", 0.1485, 0.8633, 0.3366], ["N", "4a", 0.2109, 0.2483, 0.6208], ["N", "4a", 0.1828, 0.7909, 0.1598], ["H", "4a", -0.0181, 0.785, 0.6426], ["H", "4a", 0.0011, 0.7989, 0.9135], ["H", "4a", 0.0843, 0.0616, 0.7], ["H", "4a", 0.091, 0.9814, 0.3177], ["H", "4a", 0.0994, 0.6073, 0.7687], ["H", "4a", 0.0674, 0.4554, 0.2995], ["H", "4a", 0.0846, 0.2889, 0.8038], ["H", "4a", 0.107, 0.7469, 0.4051], ["H", "4a", 0.168, 0.3559, 0.5443], ["H", "4a", 0.1246, 0.6872, 0.1096], ["H", "4a", 0.2427, 0.7117, 0.6778], ["H", "4a", 0.2233, 0.3227, 0.1836]], "relaxed_in": "r²SCAN+rVV10", "before_relaxation": {"source": "a measured one from the Crystallography Open Database", "space_group": "Pca2_1", "cell": {"a": 12.019, "b": 6.496, "c": 7.665}, "sites": [["Li", "4a", 0.227, 0.017, 0], ["B", "4a", 0.001, 0.2956, 0.237], ["N", "4a", 0.1375, 0.1867, 0.8143], ["N", "4a", 0.1458, 0.859, 0.3318], ["N", "4a", 0.1894, 0.2391, 0.6491], ["N", "4a", 0.193, 0.7957, 0.1659], ["H", "4a", 0.0021, 0.8145, 0.6066], ["H", "4a", 0.0043, 0.8124, 0.8686], ["H", "4a", 0.0688, 0.097, 0.7883], ["H", "4a", 0.0736, 0.9391, 0.3068], ["H", "4a", 0.0791, 0.5856, 0.7347], ["H", "4a", 0.0877, 0.3948, 0.2383], ["H", "4a", 0.1091, 0.3207, 0.8704], ["H", "4a", 0.1237, 0.7283, 0.3995], ["H", "4a", 0.1547, 0.3746, 0.6055], ["H", "4a", 0.1609, 0.6532, 0.1351], ["H", "4a", 0.2225, 0.7771, 0.6827], ["H", "4a", 0.2276, 0.268, 0.1722]]}}, "notes_on_the_results": {"notes": ["DFT reaches this structure both by itself and after a learned potential has taken the relaxation's first steps. No distortion of lower symmetry was looked for, except any that an order of spins or orbitals brings, so the crystal may be unstable against one.", "The crystal's relaxation moved far from the starting structure.", "Its volume ends 8% smaller than in the measured structure from which it began. The calculation leaves out thermal and zero-point expansion.", "The strongest bonds, judged by their lengths, form chains and separate BH₄ groups, and the shortest contact between those is H–H at 1.91 Å. Between atoms other than H it is N–N at 3.39 Å.", "No moments survive from a start with parallel spins.", "The band gap is indirect, from the zone-boundary point k = (0, 0.5, 0) to a point near k = (0, 0, 0.19). The least direct gap lies at Γ. Here k is in the reciprocal axes of the conventional cell."]}, "run_times": {"relaxation_and_ground_state": ["The learned potential PET-MAD, first guess at the structure, which DFT may not use (72 atoms): 56 s on 4 vCPUs (AMD EPYC).", "r²SCAN+rVV10 single point, 2 runs (72 atoms, 18 k-points, spin-polarised): 13 to 16 s each on 16 vCPUs (AMD EPYC).", "r²SCAN+rVV10 relaxation, 4 runs (72 atoms): from 18 s (12 k-points, 9 steps) to 34 s (18 k-points, 12 steps) on 16 vCPUs (AMD EPYC), summing to 97 s.", "r²SCAN+rVV10 single point with band energies, 3 runs (72 atoms, 18 k-points): from 11 s (bands at 6 k-points) to 32 s (bands at 60 k-points) on 16 vCPUs (AMD EPYC), summing to 57 s.", "Together these used 53 vCPU-minutes."]}}